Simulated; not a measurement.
{"formula": "CaBi2(O2)(PO4)2", "space_group": "Fdd2", "property": "elastic stiffness", "method": {"name": "r²SCAN, from the stresses under small strains with the atoms relaxed, at 0 K", "program": "dft", "known_error": "In our tests of r²SCAN on semiconductors and insulators without moments, the bulk modulus was typically 6% from the measured one (167 crystals), and the shear modulus 4%, mostly too high (57)."}, "notes": ["The values leave out spin–orbit coupling.", "The remaining notes are on the crystal's structure and ground state.", "The gap in r²SCAN is typically 20 to 30% too narrow, by our tests.", "With spin–orbit coupling a gap in r²SCAN is usually too narrow, so it needn't be nearer the real one than the gap without."], "caution": "Some of these results are doubtful; see the notes after them.", "structure": {"cell": {"a": 13.73, "b": 15.529, "c": 8.066}, "sites": [["Ca", "8a", 0, 0, 0], ["Bi", "16b", 0.1198, 0.1256, 0.5861], ["P", "16b", 0.0143, 0.3047, 0.4495], ["O", "16b", -0.0036, 0.4535, 0.9493], ["O", "16b", 0.0128, 0.1231, 0.8272], ["O", "16b", 0.0266, 0.3507, 0.6186], ["O", "16b", 0.0693, 0.2622, 0.9673], ["O", "16b", 0.1072, 0.2567, 0.3993]], "relaxed_in": "r²SCAN", "starting_structure": "a calculated one from the Alexandria database"}, "values": {"bulk_modulus_GPa": null, "shear_modulus_GPa": null, "young_modulus_GPa": null, "poisson_ratio": null, "elastically_stable": null, "elastic_constants_GPa": null, "density_g_per_cm3": 5.25}, "ground_state": {"method": "r²SCAN", "program": "dft", "energy_above_hull_meV_per_atom": 125, "magnetic_order": "none"}, "notes_on_the_results": {"notes": ["A strain of about 1% moves atoms by up to 0.18 Å, too far for the stresses to be taken as linear in it, so there are no reliable elastic constants. The crystal is very soft along that motion, or unstable. Atoms of the site O1, counting that element's sites in the structure's order, move furthest, one of them roughly along [102], under the strain ε₂ = −1%, ε₅ = +1.5% (x along a and y in the plane of a and b).", "A linear fit to the stresses all the same gives, in GPa, C₁₁ = 83.3, C₁₂ = 76.5, C₁₃ = 56.3, C₂₂ = 157, C₂₃ = 45.6, C₃₃ = 117, C₄₄ = 15.0, C₅₅ = 25.6, C₆₆ = 40.6 (atoms relaxed under strains of about 1%, x along a and y in the plane of a and b). Hill's mean of those gives a bulk modulus of 76.7 GPa and a shear modulus of 25.1 GPa. These numbers may be far off, and don't count as results."]}, "run_times": {"this_property": ["r²SCAN relaxation in a fixed cell for the elastic constants, 6 runs (30 atoms, 45 k-points): from 59 s (7 steps) to 1.9 min (10 steps) on 16 vCPUs (Intel Xeon), summing to 8.1 min."]}}